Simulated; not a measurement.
{"formula": "Sc4Ni2Ru", "space_group": "R-3m", "property": "Bader charges", "method": {"name": "r²SCAN, with Bader's analysis of the density", "program": "our DFT code", "known_error": "In our tests on over 100 crystals, our DFT code's and VASP's mean charges of an element differed by 0.01 e in the median, and by about 0.3 e at most, in perchlorates, where our DFT code's match a calculation with all the electrons."}, "notes": ["Sites are numbered by element in the order of the structure's list, and are given only where an element's atoms differ by 0.05 e or more.", "A Bader charge is not an oxidation state: in a salt it's usually smaller, and in an alloy it also counts how the atoms share the space.", "Our own script averages the atoms' charges, and gives any maximum of the density on a bond between two like atoms of a non-metal or metalloid to those atoms.", "Electrons between the atoms, as in an electride, count as an atom's unless the density has a maximum there."], "values": {"mean_charges_e": {"Sc": 1.41, "Ni": -1.92, "Ru": -1.81}, "charges_of_unlike_sites_e": {"Sc1": 1.38, "Sc2": 1.44}, "mean_basin_volumes_Å3": {"Sc": 12.1, "Ni": 26.0, "Ru": 23.8}}, "structure": {"cell": {"a": 4.448, "c": 21.742}, "sites": [["Sc", "6c", 0, 0, 0.1252], ["Sc", "6c", 0, 0, 0.3772], ["Ni", "6c", 0, 0, 0.253], ["Ru", "3a", 0, 0, 0]], "relaxed_in": "r²SCAN", "starting_structure": "a calculated one from the Alexandria database"}, "ground_state": {"method": "r²SCAN", "program": "our DFT code", "energy_above_hull_meV_per_atom": 46, "magnetic_order": "none"}, "run_times": {"this_property": ["Our DFT code, r²SCAN single point with Bader charges (7 atoms, 864 k-points): 26 s on 4 vCPUs (Intel Xeon)."]}}